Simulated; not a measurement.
{"formula": "CrV3Se6", "space_group": "P-1", "property": "electric field gradients and quadrupole couplings", "method": {"name": "r²SCAN", "program": "dft", "known_error": "In our tests on 74 crystals, none a known magnet or with a U, 83 quadrupole couplings lay typically 10% from the measured ones, but small ones can be far off, and in four salts with nearly degenerate d orbitals Fe's Mössbauer splittings were mostly 1.6 to 3 times too large."}, "notes": ["The gradients are for atoms at rest. Vzz is the tensor's principal value of largest size. A coupling is the size of eQVzz/h, for the isotope's tabulated quadrupole moment Q (Stone, IAEA, INDC(NDS)-0833, 2021). A site's number counts its element's sites in the structure's order.", "The gradients are those of the magnetic state, whose order, uneven filling of the orbitals or slight distortion can give a site a gradient or an asymmetry that the structure's symmetry forbids. Where it makes a site's atoms differ, the largest is given. An NQR line leaves out the hyperfine field of that order, which would split it.", "The remaining notes are on the crystal's structure and ground state.", "Without a U, r²SCAN can turn an insulating sulfide or selenide with moments into a metal, as r²SCAN did GaV₄S₈ in our tests, though most such metals had no gap in HSE06 either.", "r²SCAN can give a metal moments that are too large, or that the real one lacks, and can choose the wrong order."], "caution": "Some of these results are doubtful; see the notes after them.", "structure": {"cell": {"a": 6.299, "b": 6.202, "c": 6.96, "alpha": 89.56, "beta": 117.48, "gamma": 118.35}, "sites": [["Cr", "1a", 0, 0, 0], ["V", "1g", 0, 0.5, 0.5], ["V", "2i", 0.3534, 0.1993, 0.5287], ["Se", "2i", 0.1517, 0.9082, 0.7419], ["Se", "2i", 0.1756, 0.7656, 0.2663], ["Se", "2i", 0.5056, 0.5973, 0.7576]], "relaxed_in": "r²SCAN", "starting_structure": "a calculated one from the Alexandria database"}, "values": {"sites": {"Cr": {"Vzz_1e21_V_per_m2": -1.31, "asymmetry": 0.6, "isotope": "53Cr", "quadrupole_coupling_size_MHz": 4.76, "highest_NQR_line_MHz": 2.52}, "V1": {"Vzz_1e21_V_per_m2": -5.45, "asymmetry": 0.33, "Vzz_axis": "at 78° to its shortest bond (to Se)", "isotope": "51V", "quadrupole_coupling_size_MHz": 6.85, "highest_NQR_line_MHz": 1.45}, "V2": {"Vzz_1e21_V_per_m2": -3.99, "asymmetry": 0.4, "Vzz_axis": "at 90° to its shortest bond (to Se)", "isotope": "51V", "quadrupole_coupling_size_MHz": 5.02, "highest_NQR_line_MHz": 1.06}, "Se1": {"Vzz_1e21_V_per_m2": 8.54, "asymmetry": 0.23}, "Se2": {"Vzz_1e21_V_per_m2": 6.72, "asymmetry": 0.9}, "Se3": {"Vzz_1e21_V_per_m2": 7.53, "asymmetry": 0.95}}}, "ground_state": {"method": "r²SCAN", "program": "dft", "energy_above_hull_meV_per_atom": 53, "magnetic_order": "ferromagnetic"}, "notes_on_the_results": {"notes": ["By Löwdin's projections, V1's d orbitals hold 3.71 electrons, and dxy + dx²−y² − (dxz + dyz)/2 − dz² is −0.33, with z along the axis of Vzz; V2's d orbitals hold 3.70 electrons, and dxy + dx²−y² − (dxz + dyz)/2 − dz² is −0.29, with z along the axis of Vzz. These counts move charge from anions to cations, so they compare only between sites with like neighbours, and to about 0.03 electron. A positive imbalance makes Vzz more positive, but uneven p orbitals, which aren't counted, often outweigh it.", "At Cr, Se1, Se2 and Se3, a coarser mesh of k-points may change the gradient by up to a quarter, or by 0.04 × 10²¹ V/m² where it is small.", "Where the asymmetry is near 1, Vzz's sign and axis say little."]}, "run_times": {"this_property": ["r²SCAN single point with electric field gradients, 2 runs (10 atoms, spin-polarised): 2.5 min (900 k-points) and 5.8 min (2,028 k-points) on 16 vCPUs (AMD EPYC).", "r²SCAN single point (10 atoms, 8×8×8 k-mesh, spin-polarised): 2.3 min on 16 vCPUs (AMD EPYC).", "Together these used 2.8 vCPU-hours."]}}